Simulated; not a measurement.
{"formula": "Cs3KAu6S5", "space_group": "P31m", "property": "refractive index and optical absorption", "method": {"name": "r²SCAN+rVV10 by independent particles, moved to HSE06's gap, without excitons, local fields, phonons or spin–orbit coupling", "program": "dft", "known_error": "In our tests on 54 crystals with direct gaps over 1.2 eV, it missed the refractive index measured below the gap by 3% on average, while Abbe numbers were about a quarter too high, and absorption near the edge was often only half the measured."}, "notes": ["If p, d or f levels of Au form a band edge, spin–orbit coupling mixes them, which can brighten a weak or forbidden transition, though not one that parity forbids, and can shrink the spread between polarisations.", "The onsets share the error of HSE06's gap. In our tests on 150 semiconductors to which it gave 1 to 4 eV, HSE06 missed the measured gap by 0.3 eV on average, and was up to about 1 eV too narrow in ionic ones.", "Coordinates of k are in the reciprocal axes of the conventional cell.", "The remaining notes are on the crystal's structure and ground state.", "The gap in r²SCAN+rVV10 is typically 20 to 30% too narrow, by our tests."], "caution": "Some of these results are doubtful; see the notes after them.", "structure": {"cell": {"a": 10.306, "c": 4.987}, "sites": [["Cs", "3c", 0.4029, 0, 0], ["K", "1a", 0, 0, 0.2819], ["Au", "6d", 0.1698, 0.7239, 0.5199], ["S", "2b", "1/3", "2/3", 0.3017], ["S", "3c", 0.7711, 0, 0.7374]], "relaxed_in": "r²SCAN+rVV10", "starting_structure": "a calculated one, made by putting other elements into a structure from the Materials Project or the Crystallography Open Database and relaxing it with the learned potential PET-OMat"}, "values": {"refractive_index_at_long_wavelengths": 2.2, "electronic_permittivity": 4.83, "refractive_index_at_589_nm": 2.31, "refractive_index_at_589_nm_by_polarisation": {"across c": 2.38, "along c": 2.15}, "birefringence_at_long_wavelengths": 0.198, "birefringence_at_589_nm": 0.237, "abbe_number": 14, "onset_of_direct_absorption_at_1_per_μm_eV": 3.42, "onset_above_band_gap_eV": 0.37, "onset_of_direct_absorption_at_10_per_μm_eV": 3.97, "direct_absorption_at_589_nm_per_μm": 0, "efficiency_of_an_ideal_solar_cell_0.5_μm_thick_by_direct_absorption_percent": 2.1}, "ground_state": {"method": "r²SCAN+rVV10", "program": "dft", "energy_above_hull_meV_per_atom": 15, "magnetic_order": "none"}, "notes_on_the_results": {"notes": ["Every transition is moved up by 0.62 eV, which makes the least direct gap 3.09 eV, as in HSE06. The band gap in HSE06 is 3.05 eV, and without phonons nothing is absorbed between the two.", "The transition across r²SCAN+rVV10's least direct gap, at a point near k = (0.63, −0.32, 0.01), is weak: its Kane energy 2|p|²/m is 0.07 eV, as a mean over polarisations (0.10 across c and 0.00 along c). That is summed over the 2 transitions within about 0.03 eV of the lowest. The first transition at that point whose mean Kane energy is 1 eV or more lies 0.76 eV higher.", "Direct absorption that is under 1 per μm, but can still matter in a thick piece, begins at the least direct gap of 3.09 eV.", "Some polarisation reaches 1 per μm at 3.27 eV, and at 3.45 eV all of them do, a spread of 0.19 eV. By axis, it is first reached at 3.45 eV across c and 3.27 eV along c. In between, the strongest absorption falls back to 1.4 per μm, at 3.38 eV.", "Up to 10 eV, the mean ε₂, smoothed by 0.1 eV, has peaks of 6.9 at 4.8 eV and 7.8 at 5.6 eV.", "Sunlight (AM1.5G) offers 1.6 mA/cm² above the band gap of 3.05 eV, of which a film 500 nm thick on a mirror, with no reflection at its front, absorbs 0.8. With only the radiative loss of a perfect absorber with that gap, a film's efficiency would be 2.1%.", "Spin–orbit coupling, which is left out, narrows the least direct gap by 0.09 eV, and may move the onsets by as much.", "The remaining notes are on the crystal's structure and ground state.", "The crystal's relaxation moved far from the starting structure."]}, "run_times": {"this_property": ["HSE06 single point with band energies (15 atoms, 24 k-points, bands at 1 k-point): 51 s on 16 vCPUs (Intel Xeon).", "r²SCAN+rVV10 single point with independent-particle optics (15 atoms, 54 k-points, 171 bands, k·p interpolation between the k-points): 1.9 min on 4 vCPUs (Intel Xeon).", "r²SCAN+rVV10 single point with independent-particle optics (15 atoms, 54 k-points, 1 k-point for the optics, 29 empty bands): 86 s on 4 vCPUs (Intel Xeon).", "Together these used 27 vCPU-minutes."]}}